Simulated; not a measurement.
{"material": "amorphous Ba₂La₂O₅ on 4H-SiC", "family": "amorphous insulators on GaN and silicon carbide", "design": {"channel": "4H-SiC", "host": "Ba", "guest": "La", "share": 0.5, "nitrogen": 0}, "what": "one periodic stack of amorphous Ba₂La₂O₅ and 4H-SiC(0001), with two interfaces", "formula": "Ba18La18C120H24O57Si120", "method": "Quenched from the melt with the learned potential PET-MAD, and partly relaxed in r²SCAN with the channel's inner planes held. The barriers use this stack's line-up, HSE06 edges for the channel, and dielectric-dependent PBE0 edges for the vibrating glass. The channel is two mirrored halves, whose backs are capped with hydrogen and face each other across a gap.", "check_against_measurements": {"summary": "Barriers for holes were compared with 18 photoemission values from three groups, mostly of simple oxides on GaN. A change of insulator within one group's values was 0.63 eV off, against 1.03 eV for predicting no change, but among the metal oxides alone it was hardly better than predicting no change. Barriers for electrons failed the same check (1.6 eV off, no better than no change), and oxynitrides, the interface's own dipole and the other properties are unchecked.", "properties": {"barrier for holes": {"bar": "missed, with an error in a change of 0.63 eV, where 0.5 was allowed and predicting no change gives 1.03", "least_change_taken_as_resolved": "0.65 eV"}}, "failed": {"barrier for electrons": "an error in a change of 1.63 eV, against a bar of 0.50 and 1.60 for predicting no change"}}, "known_limit": "Against 12 measured cases on GaN and SiC, ten of this method's conduction edges were within about 0.8 eV, as often high as low. MgO's was about 3 eV too low, and that of an oxide of Al and Ti 1.5 eV too high. So a change in the barrier for electrons between insulators was no better than predicting none.", "caveats": ["By our own rule, a cell is partly crystallised if its cations' strongest Bragg peak is over half a perfect crystal's. Glassy ones have 0.15 to 0.4 of it, and some lie between.", "The hybrid's gaps of these glasses can miss those of real films by about 2 eV either way. Silica's is 9.9 eV against a measured 8.9 (Afanas'ev and Stesmans, 2000), and MgO's barriers on GaN are 2.3 eV for holes and 0.1 for electrons, against a measured 1.2 and 2.8 (Supardan and colleagues, 2019)."], "quench_ps": 13.8, "partly_crystallised": false, "strongest_bragg_peak_of_the_cations": 0.342, "barriers_ev": {"electrons": -0.614, "holes": 1.72}, "r2scan_gap_at_one_k_point_ev": 1.713, "largest_force_left_ev_angstrom": 0.119, "structure_from_learned_potential": {"lattice_angstrom": [[9.228, 5.328, 0.0], [-9.228, 5.328, 0.0], [0.0, 0.0, 49.398]], "sites_fractional": [["Si", 0.9923, 0.5003, 0.5558], ["Si", 0.1653, 0.8324, 0.557], ["Si", 0.0008, 0.0049, 0.557], ["Si", 0.162, 0.3356, 0.5551], ["Si", 0.3386, 0.6701, 0.557], ["Si", 0.3305, 0.1617, 0.5552], ["Si", 0.4965, 0.4973, 0.5563], ["Si", 0.6716, 0.8451, 0.556], ["Si", 0.4985, 0.0015, 0.5554], ["Si", 0.6636, 0.3322, 0.544], ["Si", 0.8252, 0.6673, 0.5559], ["Si", 0.831, 0.1751, 0.5548], ["C", 0.1655, 0.6658, 0.5439], ["C", 0.3303, 0.9976, 0.5422], ["C", 0.1671, 0.1687, 0.5428], ["C", 0.3328, 0.5004, 0.543], ["C", 0.5013, 0.8371, 0.5426], ["C", 0.4954, 0.3315, 0.5417], ["C", 0.6614, 0.6689, 0.5431], ["C", 0.8372, 0.0086, 0.5424], ["C", 0.6632, 0.1651, 0.5404], ["C", 0.8295, 0.5029, 0.5412], ["C", 0.9971, 0.8336, 0.544], ["C", 0.9976, 0.3378, 0.5419], ["Si", 0.167, 0.6666, 0.5049], ["Si", 0.332, 0.9986, 0.5041], ["Si", 0.166, 0.1663, 0.5044], ["Si", 0.3335, 0.5007, 0.5045], ["Si", 0.4998, 0.8335, 0.5044], ["Si", 0.4979, 0.3331, 0.5028], ["Si", 0.6654, 0.6676, 0.5046], ["Si", 0.8346, 0.0016, 0.5043], ["Si", 0.6661, 0.1649, 0.5024], ["Si", 0.8342, 0.5019, 0.5028], ["Si", 0.9995, 0.8338, 0.5049], ["Si", 0.0002, 0.3342, 0.504], ["C", 0.1667, 0.5, 0.4912], ["C", 0.3333, 0.8333, 0.4912], ["C", 0.1667, 1.0, 0.4912], ["C", 0.3333, 0.3333, 0.4912], ["C", 0.5, 0.6667, 0.4912], ["C", 0.5, 0.1667, 0.4912], ["C", 0.6667, 0.5, 0.4912], ["C", 0.8333, 0.8333, 0.4912], ["C", 0.6667, 1.0, 0.4912], ["C", 0.8333, 0.3333, 0.4912], ["C", 0.0, 0.6667, 0.4912], ["C", 0.0, 0.1667, 0.4912], ["Si", 0.1667, 0.5, 0.4528], ["Si", 0.3333, 0.8333, 0.4528], ["Si", 0.1667, 1.0, 0.4528], ["Si", 0.3333, 0.3333, 0.4528], ["Si", 0.5, 0.6667, 0.4528], ["Si", 0.5, 0.1667, 0.4528], ["Si", 0.6667, 0.5, 0.4528], ["Si", 0.8333, 0.8333, 0.4528], ["Si", 0.6667, 1.0, 0.4528], ["Si", 0.8333, 0.3333, 0.4528], ["Si", 0.0, 0.6667, 0.4528], ["Si", 0.0, 0.1667, 0.4528], ["C", 0.1667, 0.6667, 0.4401], ["C", 0.3333, 0.0, 0.4401], ["C", 0.1667, 0.1667, 0.4401], ["C", 0.3333, 0.5, 0.4401], ["C", 0.5, 0.8333, 0.4401], ["C", 0.5, 0.3333, 0.4401], ["C", 0.6667, 0.6667, 0.4401], ["C", 0.8333, 0.0, 0.4401], ["C", 0.6667, 0.1667, 0.4401], ["C", 0.8333, 0.5, 0.4401], ["C", 0.0, 0.8333, 0.4401], ["C", 0.0, 0.3333, 0.4401], ["Si", 0.1667, 0.6667, 0.4018], ["Si", 0.3333, 0.0, 0.4018], ["Si", 0.1667, 0.1667, 0.4018], ["Si", 0.3333, 0.5, 0.4018], ["Si", 0.5, 0.8333, 0.4018], ["Si", 0.5, 0.3333, 0.4018], ["Si", 0.6667, 0.6667, 0.4018], ["Si", 0.8333, 0.0, 0.4018], ["Si", 0.6667, 0.1667, 0.4018], ["Si", 0.8333, 0.5, 0.4018], ["Si", 0.0, 0.8333, 0.4018], ["Si", 0.0, 0.3333, 0.4018], ["C", 1.0, 0.5, 0.3892], ["C", 0.1667, 0.8333, 0.3892], ["C", 0.0, 0.0, 0.3892], ["C", 0.1667, 0.3333, 0.3892], ["C", 0.3333, 0.6667, 0.3892], ["C", 0.3333, 0.1667, 0.3892], ["C", 0.5, 0.5, 0.3892], ["C", 0.6667, 0.8333, 0.3892], ["C", 0.5, 1.0, 0.3892], ["C", 0.6667, 0.3333, 0.3892], ["C", 0.8333, 0.6667, 0.3892], ["C", 0.8333, 0.1667, 0.3892], ["Si", 1.0, 0.5, 0.3509], ["Si", 0.1667, 0.8333, 0.3509], ["Si", 0.0, 0.0, 0.3509], ["Si", 0.1667, 0.3333, 0.3509], ["Si", 0.3333, 0.6667, 0.3509], ["Si", 0.3333, 0.1667, 0.3509], ["Si", 0.5, 0.5, 0.3509], ["Si", 0.6667, 0.8333, 0.3509], ["Si", 0.5, 1.0, 0.3509], ["Si", 0.6667, 0.3333, 0.3509], ["Si", 0.8333, 0.6667, 0.3509], ["Si", 0.8333, 0.1667, 0.3509], ["C", 0.1667, 0.6667, 0.3381], ["C", 0.3333, 0.0, 0.3381], ["C", 0.1667, 0.1667, 0.3381], ["C", 0.3333, 0.5, 0.3381], ["C", 0.5, 0.8333, 0.3381], ["C", 0.5, 0.3333, 0.3381], ["C", 0.6667, 0.6667, 0.3381], ["C", 0.8333, 0.0, 0.3381], ["C", 0.6667, 0.1667, 0.3381], ["C", 0.8333, 0.5, 0.3381], ["C", 0.0, 0.8333, 0.3381], ["C", 0.0, 0.3333, 0.3381], ["H", 0.1667, 0.6667, 0.3165], ["H", 0.3333, 0.0, 0.3165], ["H", 0.1667, 0.1667, 0.3165], ["H", 0.3333, 0.5, 0.3165], ["H", 0.5, 0.8333, 0.3165], ["H", 0.5, 0.3333, 0.3165], ["H", 0.6667, 0.6667, 0.3165], ["H", 0.8333, 0.0, 0.3165], ["H", 0.6667, 0.1667, 0.3165], ["H", 0.8333, 0.5, 0.3165], ["H", 0.0, 0.8333, 0.3165], ["H", 0.0, 0.3333, 0.3165], ["Si", 0.0002, 0.5013, 0.9991], ["Si", 0.1681, 0.8329, 0.998], ["Si", 0.9992, 0.9951, 0.9984], ["Si", 0.1689, 0.3371, 0.9986], ["Si", 0.336, 0.6693, 0.9999], ["Si", 0.3332, 0.1675, 0.9974], ["Si", 0.4998, 0.5082, 0.0011], ["Si", 0.6702, 0.8364, 0.0073], ["Si", 0.5101, 0.0023, 0.9984], ["Si", 0.6653, 0.3355, 0.9997], ["Si", 0.8316, 0.6663, 0.0001], ["Si", 0.8388, 0.1704, 0.9982], ["C", 0.1682, 0.6682, 0.012], ["C", 0.3377, 0.0013, 0.0106], ["C", 0.1657, 0.1658, 0.0111], ["C", 0.3324, 0.5023, 0.0132], ["C", 0.5014, 0.8348, 0.0138], ["C", 0.498, 0.3363, 0.012], ["C", 0.6688, 0.6683, 0.0146], ["C", 0.8382, 0.0045, 0.0128], ["C", 0.6712, 0.17, 0.012], ["C", 0.8333, 0.5008, 0.0126], ["C", 0.0015, 0.8324, 0.0123], ["C", 0.0021, 0.3354, 0.0122], ["Si", 0.1666, 0.6668, 0.0504], ["Si", 0.3341, 0.0005, 0.0498], ["Si", 0.1667, 0.1664, 0.05], ["Si", 0.3323, 0.4998, 0.051], ["Si", 0.4996, 0.8336, 0.0518], ["Si", 0.499, 0.3332, 0.0505], ["Si", 0.667, 0.6663, 0.0523], ["Si", 0.835, 0.0016, 0.0514], ["Si", 0.6676, 0.1676, 0.0504], ["Si", 0.8336, 0.5, 0.0507], ["Si", 0.001, 0.8333, 0.0505], ["Si", 0.0003, 0.3338, 0.0504], ["C", 0.1667, 0.5, 0.0636], ["C", 0.3333, 0.8333, 0.0636], ["C", 0.1667, 1.0, 0.0636], ["C", 0.3333, 0.3333, 0.0636], ["C", 0.5, 0.6667, 0.0636], ["C", 0.5, 0.1667, 0.0636], ["C", 0.6667, 0.5, 0.0636], ["C", 0.8333, 0.8333, 0.0636], ["C", 0.6667, 1.0, 0.0636], ["C", 0.8333, 0.3333, 0.0636], ["C", 0.0, 0.6667, 0.0636], ["C", 0.0, 0.1667, 0.0636], ["Si", 0.1667, 0.5, 0.1019], ["Si", 0.3333, 0.8333, 0.1019], ["Si", 0.1667, 1.0, 0.1019], ["Si", 0.3333, 0.3333, 0.1019], ["Si", 0.5, 0.6667, 0.1019], ["Si", 0.5, 0.1667, 0.1019], ["Si", 0.6667, 0.5, 0.1019], ["Si", 0.8333, 0.8333, 0.1019], ["Si", 0.6667, 1.0, 0.1019], ["Si", 0.8333, 0.3333, 0.1019], ["Si", 0.0, 0.6667, 0.1019], ["Si", 0.0, 0.1667, 0.1019], ["C", 0.1667, 0.6667, 0.1147], ["C", 0.3333, 0.0, 0.1147], ["C", 0.1667, 0.1667, 0.1147], ["C", 0.3333, 0.5, 0.1147], ["C", 0.5, 0.8333, 0.1147], ["C", 0.5, 0.3333, 0.1147], ["C", 0.6667, 0.6667, 0.1147], ["C", 0.8333, 0.0, 0.1147], ["C", 0.6667, 0.1667, 0.1147], ["C", 0.8333, 0.5, 0.1147], ["C", 0.0, 0.8333, 0.1147], ["C", 0.0, 0.3333, 0.1147], ["Si", 0.1667, 0.6667, 0.1529], ["Si", 0.3333, 0.0, 0.1529], ["Si", 0.1667, 0.1667, 0.1529], ["Si", 0.3333, 0.5, 0.1529], ["Si", 0.5, 0.8333, 0.1529], ["Si", 0.5, 0.3333, 0.1529], ["Si", 0.6667, 0.6667, 0.1529], ["Si", 0.8333, 0.0, 0.1529], ["Si", 0.6667, 0.1667, 0.1529], ["Si", 0.8333, 0.5, 0.1529], ["Si", 0.0, 0.8333, 0.1529], ["Si", 0.0, 0.3333, 0.1529], ["C", 1.0, 0.5, 0.1655], ["C", 0.1667, 0.8333, 0.1655], ["C", 0.0, 0.0, 0.1655], ["C", 0.1667, 0.3333, 0.1655], ["C", 0.3333, 0.6667, 0.1655], ["C", 0.3333, 0.1667, 0.1655], ["C", 0.5, 0.5, 0.1655], ["C", 0.6667, 0.8333, 0.1655], ["C", 0.5, 1.0, 0.1655], ["C", 0.6667, 0.3333, 0.1655], ["C", 0.8333, 0.6667, 0.1655], ["C", 0.8333, 0.1667, 0.1655], ["Si", 1.0, 0.5, 0.2039], ["Si", 0.1667, 0.8333, 0.2039], ["Si", 0.0, 0.0, 0.2039], ["Si", 0.1667, 0.3333, 0.2039], ["Si", 0.3333, 0.6667, 0.2039], ["Si", 0.3333, 0.1667, 0.2039], ["Si", 0.5, 0.5, 0.2039], ["Si", 0.6667, 0.8333, 0.2039], ["Si", 0.5, 1.0, 0.2039], ["Si", 0.6667, 0.3333, 0.2039], ["Si", 0.8333, 0.6667, 0.2039], ["Si", 0.8333, 0.1667, 0.2039], ["C", 0.1667, 0.6667, 0.2166], ["C", 0.3333, 0.0, 0.2166], ["C", 0.1667, 0.1667, 0.2166], ["C", 0.3333, 0.5, 0.2166], ["C", 0.5, 0.8333, 0.2166], ["C", 0.5, 0.3333, 0.2166], ["C", 0.6667, 0.6667, 0.2166], ["C", 0.8333, 0.0, 0.2166], ["C", 0.6667, 0.1667, 0.2166], ["C", 0.8333, 0.5, 0.2166], ["C", 0.0, 0.8333, 0.2166], ["C", 0.0, 0.3333, 0.2166], ["H", 0.1667, 0.6667, 0.2383], ["H", 0.3333, 0.0, 0.2383], ["H", 0.1667, 0.1667, 0.2383], ["H", 0.3333, 0.5, 0.2383], ["H", 0.5, 0.8333, 0.2383], ["H", 0.5, 0.3333, 0.2383], ["H", 0.6667, 0.6667, 0.2383], ["H", 0.8333, 0.0, 0.2383], ["H", 0.6667, 0.1667, 0.2383], ["H", 0.8333, 0.5, 0.2383], ["H", 0.0, 0.8333, 0.2383], ["H", 0.0, 0.3333, 0.2383], ["Ba", 0.9703, 0.7975, 0.6256], ["O", 0.0079, 0.016, 0.5903], ["O", 0.6303, 0.5154, 0.7062], ["O", 0.3416, 0.1603, 0.5882], ["O", 0.8029, 0.6441, 0.5884], ["O", 0.6567, 0.3359, 0.9669], ["Ba", 0.7402, 0.5115, 0.877], ["Ba", 0.6709, 0.1112, 0.8759], ["O", 0.5163, 0.2299, 0.6374], ["O", 0.2033, 0.0656, 0.6465], ["O", 0.5982, 0.2813, 0.9075], ["O", 0.9564, 0.4951, 0.5879], ["O", 0.7189, 0.5266, 0.6429], ["O", 0.1327, 0.7122, 0.6573], ["O", 0.9554, 0.8076, 0.7078], ["La", 0.326, 0.1771, 0.873], ["O", 0.1484, 0.3343, 0.5879], ["O", 0.7953, 0.3464, 0.8457], ["Ba", 0.1981, 0.5495, 0.9303], ["Ba", 0.5781, 0.6844, 0.6216], ["Ba", 0.6446, 0.7629, 0.6983], ["La", 0.4844, 0.3564, 0.6742], ["O", 0.6421, 0.6393, 0.9133], ["Ba", 0.7082, 0.8695, 0.8026], ["O", 0.8136, 0.1968, 0.5868], ["La", 0.5926, 0.7742, 0.946], ["O", 0.5716, 0.884, 0.8475], ["O", 0.646, 0.746, 0.7551], ["O", 0.3479, 0.2544, 0.7861], ["La", 0.2855, 0.3951, 0.8178], ["La", 0.5277, 0.6796, 0.8719], ["O", 0.7802, 0.5006, 0.7753], ["O", 0.1776, 0.3484, 0.9657], ["O", 0.9813, 0.9754, 0.9656], ["Ba", 0.9085, 0.6619, 0.818], ["Ba", 0.0445, 0.0639, 0.6836], ["O", 0.3025, 0.5718, 0.8514], ["O", 0.0465, 0.5001, 0.7127], ["Ba", 0.4423, 0.4502, 0.7479], ["La", 0.8619, 0.7239, 0.7509], ["Ba", 0.5891, 0.2814, 0.8072], ["La", 0.0323, 0.4265, 0.8624], ["La", 0.2128, 0.471, 0.687], ["O", 0.4007, 0.0144, 0.8762], ["La", 0.2635, 0.2749, 0.6197], ["La", 0.9689, 0.7594, 0.9342], ["Ba", 0.9593, 0.9897, 0.8594], ["La", 0.3571, 0.9961, 0.6208], ["O", 0.3951, 0.9589, 0.8001], ["Ba", 0.1464, 0.5447, 0.6198], ["O", 0.4699, 0.3694, 0.8455], ["O", 0.2932, 0.3062, 0.9085], ["O", 0.0688, 0.2551, 0.8381], ["O", 0.0803, 0.6518, 0.8483], ["La", 0.2018, 0.0016, 0.7903], ["O", 0.2829, 0.3149, 0.7044], ["La", 0.0677, 0.1611, 0.9329], ["O", 0.4651, 0.7806, 0.9107], ["O", 0.2727, 0.5226, 0.7797], ["O", 0.8033, 0.912, 0.6524], ["O", 0.1611, 0.827, 0.9648], ["O", 0.6946, 0.873, 0.5882], ["O", 0.3574, 0.6862, 0.9674], ["Ba", 0.2142, 0.812, 0.702], ["O", 0.1181, 0.7609, 0.7617], ["O", 0.5353, 0.9905, 0.9664], ["O", 0.1728, 0.8364, 0.5901], ["O", 0.5091, 0.5443, 0.9688], ["O", 0.9418, 0.8853, 0.7882], ["O", 0.9416, 0.2507, 0.9032], ["O", 0.1809, 0.9976, 0.8369], ["O", 0.3881, 0.478, 0.6531], ["O", 0.3332, 0.1708, 0.9643], ["Ba", 0.3816, 0.772, 0.7622], ["La", 0.8742, 0.086, 0.6183], ["O", 0.9955, 0.5017, 0.9662], ["O", 0.8096, 0.6645, 0.9677], ["La", 0.8185, 0.3291, 0.936], ["Ba", 0.3739, 0.9834, 0.9314], ["Ba", 0.0133, 0.4769, 0.762], ["O", 0.9517, 0.5546, 0.9105], ["O", 0.7462, 0.7348, 0.8452], ["O", 0.5102, 0.0211, 0.5878], ["O", 0.0646, 0.9724, 0.9051], ["Ba", 0.8731, 0.5522, 0.6849], ["O", 0.495, 0.4669, 0.589], ["O", 0.3564, 0.6725, 0.5896], ["O", 0.8521, 0.1681, 0.9654], ["La", 0.495, 0.3819, 0.9372], ["La", 0.3182, 0.837, 0.8436], ["La", 0.6835, 0.3933, 0.6064], ["O", 0.3812, 0.6947, 0.7072], ["O", 0.0646, 0.2744, 0.6482]]}, "structure_after_r2scan": {"lattice_angstrom": [[9.228, 5.328, 0.0], [-9.228, 5.328, 0.0], [0.0, 0.0, 49.398]], "sites_fractional": [["Si", 0.9924, 0.4984, 0.5556], ["Si", 0.1647, 0.8306, 0.5568], ["Si", 0.9998, 0.0036, 0.5577], ["Si", 0.1642, 0.3372, 0.5544], ["Si", 0.3371, 0.6688, 0.557], ["Si", 0.3345, 0.1606, 0.5555], ["Si", 0.4962, 0.4946, 0.5554], ["Si", 0.6689, 0.8389, 0.5559], ["Si", 0.5004, 0.9996, 0.5547], ["Si", 0.6653, 0.3316, 0.5435], ["Si", 0.8239, 0.6637, 0.5557], ["Si", 0.8338, 0.1736, 0.5549], ["C", 0.165, 0.6646, 0.5438], ["C", 0.3312, 0.9959, 0.5422], ["C", 0.1683, 0.1676, 0.5436], ["C", 0.3338, 0.501, 0.5425], ["C", 0.501, 0.8344, 0.5425], ["C", 0.4967, 0.3296, 0.5412], ["C", 0.6614, 0.6665, 0.5427], ["C", 0.8357, 0.005, 0.543], ["C", 0.6655, 0.165, 0.5405], ["C", 0.8307, 0.5019, 0.5408], ["C", 0.9966, 0.8327, 0.5444], ["C", 0.9982, 0.3362, 0.5415], ["Si", 0.167, 0.666, 0.5049], ["Si", 0.3319, 0.9981, 0.5042], ["Si", 0.1663, 0.1658, 0.5047], ["Si", 0.3338, 0.5013, 0.5044], ["Si", 0.4995, 0.8327, 0.5044], ["Si", 0.498, 0.3326, 0.5025], ["Si", 0.6653, 0.6673, 0.5044], ["Si", 0.8346, 0.001, 0.5046], ["Si", 0.6665, 0.1648, 0.5024], ["Si", 0.8344, 0.5017, 0.5025], ["Si", 0.9992, 0.8338, 0.5051], ["Si", 0.0003, 0.334, 0.5039], ["C", 0.1667, 0.5, 0.4912], ["C", 0.3333, 0.8333, 0.4912], ["C", 0.1667, 1.0, 0.4912], ["C", 0.3333, 0.3333, 0.4912], ["C", 0.5, 0.6667, 0.4912], ["C", 0.5, 0.1667, 0.4912], ["C", 0.6667, 0.5, 0.4912], ["C", 0.8333, 0.8333, 0.4912], ["C", 0.6667, 1.0, 0.4912], ["C", 0.8333, 0.3333, 0.4912], ["C", 0.0, 0.6667, 0.4912], ["C", 0.0, 0.1667, 0.4912], ["Si", 0.1667, 0.5, 0.4528], ["Si", 0.3333, 0.8333, 0.4528], ["Si", 0.1667, 1.0, 0.4528], ["Si", 0.3333, 0.3333, 0.4528], ["Si", 0.5, 0.6667, 0.4528], ["Si", 0.5, 0.1667, 0.4528], ["Si", 0.6667, 0.5, 0.4528], ["Si", 0.8333, 0.8333, 0.4528], ["Si", 0.6667, 1.0, 0.4528], ["Si", 0.8333, 0.3333, 0.4528], ["Si", 0.0, 0.6667, 0.4528], ["Si", 0.0, 0.1667, 0.4528], ["C", 0.1667, 0.6667, 0.4401], ["C", 0.3333, 0.0, 0.4401], ["C", 0.1667, 0.1667, 0.4401], ["C", 0.3333, 0.5, 0.4401], ["C", 0.5, 0.8333, 0.4401], ["C", 0.5, 0.3333, 0.4401], ["C", 0.6667, 0.6667, 0.4401], ["C", 0.8333, 0.0, 0.4401], ["C", 0.6667, 0.1667, 0.4401], ["C", 0.8333, 0.5, 0.4401], ["C", 0.0, 0.8333, 0.4401], ["C", 0.0, 0.3333, 0.4401], ["Si", 0.1667, 0.6667, 0.4018], ["Si", 0.3333, 0.0, 0.4018], ["Si", 0.1667, 0.1667, 0.4018], ["Si", 0.3333, 0.5, 0.4018], ["Si", 0.5, 0.8333, 0.4018], ["Si", 0.5, 0.3333, 0.4018], ["Si", 0.6667, 0.6667, 0.4018], ["Si", 0.8333, 0.0, 0.4018], ["Si", 0.6667, 0.1667, 0.4018], ["Si", 0.8333, 0.5, 0.4018], ["Si", 0.0, 0.8333, 0.4018], ["Si", 0.0, 0.3333, 0.4018], ["C", 1.0, 0.5, 0.3892], ["C", 0.1667, 0.8333, 0.3892], ["C", 0.0, 0.0, 0.3892], ["C", 0.1667, 0.3333, 0.3892], ["C", 0.3333, 0.6667, 0.3892], ["C", 0.3333, 0.1667, 0.3892], ["C", 0.5, 0.5, 0.3892], ["C", 0.6667, 0.8333, 0.3892], ["C", 0.5, 1.0, 0.3892], ["C", 0.6667, 0.3333, 0.3892], ["C", 0.8333, 0.6667, 0.3892], ["C", 0.8333, 0.1667, 0.3892], ["Si", 1.0, 0.5, 0.3509], ["Si", 0.1667, 0.8333, 0.3509], ["Si", 0.0, 0.0, 0.3509], ["Si", 0.1667, 0.3333, 0.3509], ["Si", 0.3333, 0.6667, 0.3509], ["Si", 0.3333, 0.1667, 0.3509], ["Si", 0.5, 0.5, 0.3509], ["Si", 0.6667, 0.8333, 0.3509], ["Si", 0.5, 1.0, 0.3509], ["Si", 0.6667, 0.3333, 0.3509], ["Si", 0.8333, 0.6667, 0.3509], ["Si", 0.8333, 0.1667, 0.3509], ["C", 0.1667, 0.6667, 0.3381], ["C", 0.3333, 0.0, 0.3381], ["C", 0.1667, 0.1667, 0.3381], ["C", 0.3333, 0.5, 0.3381], ["C", 0.5, 0.8333, 0.3381], ["C", 0.5, 0.3333, 0.3381], ["C", 0.6667, 0.6667, 0.3381], ["C", 0.8333, 0.0, 0.3381], ["C", 0.6667, 0.1667, 0.3381], ["C", 0.8333, 0.5, 0.3381], ["C", 0.0, 0.8333, 0.3381], ["C", 0.0, 0.3333, 0.3381], ["H", 0.1667, 0.6667, 0.3165], ["H", 0.3333, 0.0, 0.3165], ["H", 0.1667, 0.1667, 0.3165], ["H", 0.3333, 0.5, 0.3165], ["H", 0.5, 0.8333, 0.3165], ["H", 0.5, 0.3333, 0.3165], ["H", 0.6667, 0.6667, 0.3165], ["H", 0.8333, 0.0, 0.3165], ["H", 0.6667, 0.1667, 0.3165], ["H", 0.8333, 0.5, 0.3165], ["H", 0.0, 0.8333, 0.3165], ["H", 0.0, 0.3333, 0.3165], ["Si", 0.9998, 0.499, 0.9992], ["Si", 0.1664, 0.8297, 0.9979], ["Si", 0.998, 0.9924, 0.9982], ["Si", 0.167, 0.3346, 0.9984], ["Si", 0.3356, 0.667, 1.0], ["Si", 0.3331, 0.1658, 0.9971], ["Si", 0.4967, 0.5026, 0.0007], ["Si", 0.6686, 0.8345, 0.0104], ["Si", 0.5107, 0.001, 0.9988], ["Si", 0.6675, 0.333, 0.9999], ["Si", 0.831, 0.6648, 0.0004], ["Si", 0.8372, 0.1672, 0.9991], ["C", 0.1681, 0.6662, 0.012], ["C", 0.337, 0.9993, 0.0102], ["C", 0.1652, 0.164, 0.0107], ["C", 0.3313, 0.4994, 0.0131], ["C", 0.5004, 0.8329, 0.0141], ["C", 0.499, 0.3339, 0.0116], ["C", 0.6659, 0.6656, 0.0143], ["C", 0.837, 0.0009, 0.013], ["C", 0.6706, 0.1678, 0.0126], ["C", 0.8334, 0.4998, 0.0127], ["C", 0.0008, 0.8307, 0.0122], ["C", 0.0014, 0.3333, 0.0124], ["Si", 0.1664, 0.6661, 0.0503], ["Si", 0.3341, 0.0003, 0.0496], ["Si", 0.1666, 0.1659, 0.0497], ["Si", 0.3317, 0.4989, 0.0509], ["Si", 0.4987, 0.8331, 0.0522], ["Si", 0.4988, 0.3326, 0.0503], ["Si", 0.6664, 0.6654, 0.0524], ["Si", 0.8353, 0.0015, 0.0519], ["Si", 0.6675, 0.1675, 0.0506], ["Si", 0.834, 0.4999, 0.0507], ["Si", 0.0012, 0.833, 0.0504], ["Si", 0.0002, 0.3338, 0.0504], ["C", 0.1667, 0.5, 0.0636], ["C", 0.3333, 0.8333, 0.0636], ["C", 0.1667, 1.0, 0.0636], ["C", 0.3333, 0.3333, 0.0636], ["C", 0.5, 0.6667, 0.0636], ["C", 0.5, 0.1667, 0.0636], ["C", 0.6667, 0.5, 0.0636], ["C", 0.8333, 0.8333, 0.0636], ["C", 0.6667, 1.0, 0.0636], ["C", 0.8333, 0.3333, 0.0636], ["C", 0.0, 0.6667, 0.0636], ["C", 0.0, 0.1667, 0.0636], ["Si", 0.1667, 0.5, 0.1019], ["Si", 0.3333, 0.8333, 0.1019], ["Si", 0.1667, 1.0, 0.1019], ["Si", 0.3333, 0.3333, 0.1019], ["Si", 0.5, 0.6667, 0.1019], ["Si", 0.5, 0.1667, 0.1019], ["Si", 0.6667, 0.5, 0.1019], ["Si", 0.8333, 0.8333, 0.1019], ["Si", 0.6667, 1.0, 0.1019], ["Si", 0.8333, 0.3333, 0.1019], ["Si", 0.0, 0.6667, 0.1019], ["Si", 0.0, 0.1667, 0.1019], ["C", 0.1667, 0.6667, 0.1147], ["C", 0.3333, 0.0, 0.1147], ["C", 0.1667, 0.1667, 0.1147], ["C", 0.3333, 0.5, 0.1147], ["C", 0.5, 0.8333, 0.1147], ["C", 0.5, 0.3333, 0.1147], ["C", 0.6667, 0.6667, 0.1147], ["C", 0.8333, 0.0, 0.1147], ["C", 0.6667, 0.1667, 0.1147], ["C", 0.8333, 0.5, 0.1147], ["C", 0.0, 0.8333, 0.1147], ["C", 0.0, 0.3333, 0.1147], ["Si", 0.1667, 0.6667, 0.1529], ["Si", 0.3333, 0.0, 0.1529], ["Si", 0.1667, 0.1667, 0.1529], ["Si", 0.3333, 0.5, 0.1529], ["Si", 0.5, 0.8333, 0.1529], ["Si", 0.5, 0.3333, 0.1529], ["Si", 0.6667, 0.6667, 0.1529], ["Si", 0.8333, 0.0, 0.1529], ["Si", 0.6667, 0.1667, 0.1529], ["Si", 0.8333, 0.5, 0.1529], ["Si", 0.0, 0.8333, 0.1529], ["Si", 0.0, 0.3333, 0.1529], ["C", 1.0, 0.5, 0.1655], ["C", 0.1667, 0.8333, 0.1655], ["C", 0.0, 0.0, 0.1655], ["C", 0.1667, 0.3333, 0.1655], ["C", 0.3333, 0.6667, 0.1655], ["C", 0.3333, 0.1667, 0.1655], ["C", 0.5, 0.5, 0.1655], ["C", 0.6667, 0.8333, 0.1655], ["C", 0.5, 1.0, 0.1655], ["C", 0.6667, 0.3333, 0.1655], ["C", 0.8333, 0.6667, 0.1655], ["C", 0.8333, 0.1667, 0.1655], ["Si", 1.0, 0.5, 0.2039], ["Si", 0.1667, 0.8333, 0.2039], ["Si", 0.0, 0.0, 0.2039], ["Si", 0.1667, 0.3333, 0.2039], ["Si", 0.3333, 0.6667, 0.2039], ["Si", 0.3333, 0.1667, 0.2039], ["Si", 0.5, 0.5, 0.2039], ["Si", 0.6667, 0.8333, 0.2039], ["Si", 0.5, 1.0, 0.2039], ["Si", 0.6667, 0.3333, 0.2039], ["Si", 0.8333, 0.6667, 0.2039], ["Si", 0.8333, 0.1667, 0.2039], ["C", 0.1667, 0.6667, 0.2166], ["C", 0.3333, 0.0, 0.2166], ["C", 0.1667, 0.1667, 0.2166], ["C", 0.3333, 0.5, 0.2166], ["C", 0.5, 0.8333, 0.2166], ["C", 0.5, 0.3333, 0.2166], ["C", 0.6667, 0.6667, 0.2166], ["C", 0.8333, 0.0, 0.2166], ["C", 0.6667, 0.1667, 0.2166], ["C", 0.8333, 0.5, 0.2166], ["C", 0.0, 0.8333, 0.2166], ["C", 0.0, 0.3333, 0.2166], ["H", 0.1667, 0.6667, 0.2383], ["H", 0.3333, 0.0, 0.2383], ["H", 0.1667, 0.1667, 0.2383], ["H", 0.3333, 0.5, 0.2383], ["H", 0.5, 0.8333, 0.2383], ["H", 0.5, 0.3333, 0.2383], ["H", 0.6667, 0.6667, 0.2383], ["H", 0.8333, 0.0, 0.2383], ["H", 0.6667, 0.1667, 0.2383], ["H", 0.8333, 0.5, 0.2383], ["H", 0.0, 0.8333, 0.2383], ["H", 0.0, 0.3333, 0.2383], ["Ba", 0.9613, 0.7709, 0.6248], ["O", 0.0047, 0.0174, 0.5914], ["O", 0.6113, 0.4401, 0.7042], ["O", 0.3539, 0.1579, 0.5885], ["O", 0.7966, 0.6332, 0.5879], ["O", 0.6661, 0.3293, 0.967], ["Ba", 0.7563, 0.4638, 0.8744], ["Ba", 0.6812, 0.0642, 0.8803], ["O", 0.5605, 0.1906, 0.639], ["O", 0.2394, 0.0639, 0.6488], ["O", 0.602, 0.2501, 0.9073], ["O", 0.9549, 0.4925, 0.5877], ["O", 0.6952, 0.4978, 0.6411], ["O", 0.1001, 0.6714, 0.6572], ["O", 0.9299, 0.7459, 0.7072], ["La", 0.3505, 0.1452, 0.8741], ["O", 0.1553, 0.3455, 0.5869], ["O", 0.8161, 0.2919, 0.8468], ["Ba", 0.2009, 0.5459, 0.9314], ["Ba", 0.5603, 0.6509, 0.6213], ["Ba", 0.6462, 0.6968, 0.6957], ["La", 0.4662, 0.2974, 0.6698], ["O", 0.6778, 0.63, 0.9143], ["Ba", 0.7165, 0.8154, 0.8043], ["O", 0.8222, 0.1935, 0.5871], ["La", 0.6065, 0.7654, 0.948], ["O", 0.5996, 0.8524, 0.8485], ["O", 0.6474, 0.6894, 0.7551], ["O", 0.365, 0.1988, 0.7845], ["La", 0.316, 0.3532, 0.8169], ["La", 0.5541, 0.6503, 0.8735], ["O", 0.799, 0.4476, 0.7761], ["O", 0.1734, 0.345, 0.9655], ["O", 0.9784, 0.9722, 0.9654], ["Ba", 0.9319, 0.6159, 0.8173], ["Ba", 0.0392, 0.0172, 0.6822], ["O", 0.3369, 0.5304, 0.8501], ["O", 0.0365, 0.4556, 0.711], ["Ba", 0.4356, 0.3847, 0.7455], ["La", 0.8617, 0.6686, 0.7512], ["Ba", 0.6056, 0.2213, 0.8069], ["La", 0.0577, 0.3757, 0.8618], ["La", 0.2045, 0.4189, 0.6863], ["O", 0.4155, 0.974, 0.8764], ["La", 0.2266, 0.237, 0.617], ["La", 0.9588, 0.7379, 0.9336], ["Ba", 0.9884, 0.9415, 0.8574], ["La", 0.3637, 0.9772, 0.6198], ["O", 0.4123, 0.9035, 0.7982], ["Ba", 0.1386, 0.5255, 0.6196], ["O", 0.494, 0.3161, 0.8432], ["O", 0.3252, 0.2901, 0.9074], ["O", 0.106, 0.2094, 0.8392], ["O", 0.1042, 0.6005, 0.8472], ["La", 0.2173, 0.9479, 0.7883], ["O", 0.2625, 0.2575, 0.7034], ["La", 0.1043, 0.1555, 0.9334], ["O", 0.5013, 0.7696, 0.9109], ["O", 0.2842, 0.4679, 0.7784], ["O", 0.7927, 0.8711, 0.6524], ["O", 0.1569, 0.8201, 0.9648], ["O", 0.6852, 0.8544, 0.5886], ["O", 0.3629, 0.6876, 0.9675], ["Ba", 0.1925, 0.7495, 0.7035], ["O", 0.1265, 0.7143, 0.7588], ["O", 0.5398, 0.9879, 0.967], ["O", 0.1709, 0.8341, 0.5899], ["O", 0.5034, 0.5316, 0.9681], ["O", 0.9528, 0.8351, 0.7877], ["O", 0.9745, 0.2476, 0.9054], ["O", 0.1982, 0.9362, 0.8346], ["O", 0.3669, 0.4286, 0.6509], ["O", 0.3342, 0.1706, 0.9638], ["Ba", 0.4035, 0.7169, 0.7598], ["La", 0.8298, 0.0492, 0.6196], ["O", 0.9952, 0.4971, 0.9664], ["O", 0.8026, 0.6626, 0.9682], ["La", 0.8286, 0.3118, 0.9367], ["Ba", 0.373, 0.9716, 0.9332], ["Ba", 0.0264, 0.4334, 0.7607], ["O", 0.952, 0.5403, 0.9116], ["O", 0.762, 0.6868, 0.8447], ["O", 0.5199, 0.0192, 0.587], ["O", 0.0908, 0.959, 0.9051], ["Ba", 0.8524, 0.4864, 0.6815], ["O", 0.4906, 0.4572, 0.5877], ["O", 0.3506, 0.6732, 0.5899], ["O", 0.8488, 0.1588, 0.9665], ["La", 0.5231, 0.3814, 0.9368], ["La", 0.3381, 0.7981, 0.8429], ["La", 0.6761, 0.3713, 0.6049], ["O", 0.3761, 0.6373, 0.707], ["O", 0.0386, 0.2199, 0.6476]]}, "definitions": "The barrier for holes is the channel's valence edge less the insulator's, and that for electrons is the insulator's conduction edge less the channel's. By our own rule, the glass's valence edge passes over one filled level for every 20 anions, which in oxides usually puts it 0.2 to 0.7 eV under the highest, and with nitrogen can put it further. Its conduction edge passes over up to as many empty levels that are spread over fewer than ten atoms.", "run_times": ["r²SCAN and HSE06 on the channel's crystal (8 atoms): 8 s on 16 vCPUs (Intel Xeon).", "melt, quench and vibrations of the glass with PET-MAD, 6 runs (90 atoms): 2,168 to 2,321 s each on 4 vCPUs (AMD EPYC).", "r²SCAN relaxation of the glass in the DFT code, 6 runs (90 atoms): 273 to 904 s each on 16 vCPUs (AMD EPYC, Intel Xeon).", "levels of the glass in the DFT code, once with HSE06 and twice with dielectric-dependent PBE0, 6 runs (90 atoms): 292 to 607 s each on 16 vCPUs (AMD EPYC, Intel Xeon).", "melt and quench of the insulator on the channel with PET-MAD, 10 runs (261 atoms): 976 to 1,851 s each on 16 vCPUs (AMD EPYC).", "r²SCAN relaxation of the stack in the DFT code, 10 runs (357 atoms): 271 to 457 s each on 16 vCPUs (AMD EPYC, Intel Xeon)."]}